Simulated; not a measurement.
{"material": "amorphous SiO₂/largely crystalline HfO₂ with an oxide layer of Li", "family": "dipole layers between amorphous silica and largely crystalline hafnia", "design": {"dopant": "Li", "codopant": null, "share": 50}, "added_cations_1e14_per_cm2": {"Li": 7.26}, "method": "Learned potentials made this structure. NEP89 quenched the two films, and PET-MAD relaxed them, and then, with every mass set to 25 u, melted the middle of the stack at 5000 K, held it at 3200 K for 4.5 ps, cooled it to 1400 K in 9 ps and then to 100 K, and relaxed it. r²SCAN at 500 eV (PAW, Γ point, dipole correction) then relaxed it for up to 12 steps, towards 0.12 eV/Å. Atoms tagged 0 stayed where the potentials put them, and those tagged 2 moved as one body. The undoped stacks' and crystalline oxides' values were calculated beforehand in the DFT code, with the same PAW files. A threshold shift is the vacuum step of a blank, which is the same stack with a layer of HfO₂, less this stack's.", "check_against_measurements": "This method missed its check: for six elements, differences between mean shifts were 0.32 V off, where 0.25 was allowed and predicting no change gives 0.44. That supports a large change's direction, and not its size. The other quantities are unchecked. No measured shift was compared for Li.", "limits": "There is no silicon channel, gate metal or fixed charge, and the layer was put at the interface by hand. The potentials have no explicit long-range electrostatics. PET-MAD's energies favour large dipoles more than r²SCAN's do, so it probably exaggerates differences between layers. The slab's free faces can set its gap. The melt's height is fixed by an assumed volume for each oxide, which the added thickness mostly repeats.", "note": "This is one small glass. Its step scatters from glass to glass by 0.6 to 1.2 V, depending on the layer, so only the mean of many is a prediction. A state's shares are as the DFT code divides it among the atoms, and another division would give other shares.", "zero_of_the_shifts": "The blank only adds HfO₂ to HfO₂, which should shift nothing, yet its vacuum step lies 0.26 ± 0.05 V from that of the stack with no layer, for an unknown cause. So the zero of these shifts is unsure by about that much, and those from the blank were mostly more negative than the measured ones.", "threshold_shift_of_all_cells_V": {"mean": -0.852, "standard_error": 0.079, "cells": 126, "mean_from_the_stack_with_no_layer": -0.586}, "r2SCAN": {"vacuum_step_hafnia_less_silica_eV": -0.316, "slab_gap_eV": 4.449, "highest_filled_state_shares": {"O": 0.96, "Si": 0.0, "Hf": 0.04, "Li": 0.0}, "lowest_empty_state_shares": {"O": 0.4, "Si": 0.0, "Hf": 0.59, "Li": 0.0}, "threshold_shift_V": -0.787, "largest_force_left_eV_per_angstrom": 0.115, "dopants": {"Li": {"effective_coordination_number": 3.28, "oxygen_bond_angstrom": 2.001, "share_of_its_oxygens_on_Si": 0.65, "share_of_its_oxygens_on_Hf": 0.65}}, "Si_O_Si_bridges": 41, "oxygens_on_one_Si": 14, "O_O_bonds": 0}, "structure_from_the_learned_potentials": {"cell_angstrom": [10.5, 10.5, 27.0], "elements": "O Si O Si O O Si Si O Si O Si O O O O Si O O O O Si Si O O O Si O O O O O Si O O O O Si O O O O Si O O Si Si Si O O O Si O O Si O O O O O O Si Si O O O O O Si Si Si Si O O O O O Hf O Hf O Hf O O O O Hf O O O Hf O O O Hf Hf O O O O O Hf O O O Hf O O O O O Hf Hf Hf Hf Hf Hf O O Hf O O O O Hf Hf O Hf O O Hf O Hf O O O O Hf Hf Hf O O O O O Li O O Li Li Li Li Li O Li Li", "tags": "110001111000001110101000011001101010100010010100000011001001111111111100121211121111221212211211111221221222122112122122212212122222111122121211111111111111", "positions_angstrom": [[2.307, 2.601, 12.212], [8.598, 2.255, 10.383], [5.775, 4.204, 5.4], [0.482, 7.724, 6.043], [7.397, 4.171, 7.41], [2.704, 3.61, 9.798], [7.137, 0.03, 11.494], [2.332, 8.994, 12.44], [7.53, 6.658, 14.091], [7.151, 4.893, 5.963], [1.87, 5.605, 8.278], [2.647, 4.184, 8.289], [4.549, 8.046, 6.301], [10.038, 4.964, 7.275], [7.173, 2.509, 9.521], [5.782, 6.024, 10.889], [5.787, 7.102, 9.724], [0.224, 9.252, 5.499], [7.352, 7.726, 9.704], [6.677, 8.81, 7.414], [5.856, 0.914, 11.9], [1.114, 0.074, 5.951], [10.056, 5.0, 5.644], [2.691, 8.866, 8.204], [0.391, 0.531, 7.32], [0.941, 4.702, 11.593], [2.357, 3.975, 11.331], [0.072, 7.45, 7.619], [1.223, 1.496, 5.17], [10.102, 5.943, 9.747], [0.994, 9.704, 13.022], [8.544, 4.627, 5.139], [3.399, 9.247, 9.652], [0.797, 4.043, 5.163], [0.24, 2.474, 14.069], [3.434, 2.932, 5.454], [7.012, 10.241, 9.821], [5.918, 7.465, 6.932], [4.088, 4.281, 7.553], [10.306, 6.548, 5.161], [8.234, 1.341, 11.683], [8.363, 1.619, 7.505], [0.286, 5.98, 8.299], [9.171, 3.699, 10.744], [2.669, 10.062, 6.005], [9.081, 6.327, 13.823], [9.507, 0.617, 8.127], [7.537, 9.067, 8.76], [5.611, 6.534, 8.224], [2.092, 7.518, 5.991], [8.942, 9.605, 8.232], [4.738, 3.371, 6.357], [9.916, 5.393, 14.826], [9.692, 1.353, 9.574], [7.131, 2.637, 7.894], [1.788, 3.089, 7.417], [9.21, 6.018, 12.177], [5.706, 2.26, 7.127], [6.842, 6.506, 5.995], [9.691, 7.838, 13.972], [3.836, 0.254, 9.815], [1.832, 2.543, 13.814], [5.082, 5.135, 12.084], [4.715, 8.272, 9.909], [5.717, 3.678, 12.021], [2.365, 8.762, 10.845], [7.581, 9.276, 12.326], [3.62, 9.984, 12.832], [3.703, 0.251, 14.295], [9.952, 5.06, 11.103], [1.808, 2.898, 5.779], [3.081, 8.616, 6.639], [2.277, 1.071, 14.359], [2.026, 8.913, 21.857], [8.694, 2.392, 17.265], [5.526, 8.911, 21.853], [3.629, 8.047, 17.451], [0.146, 5.683, 17.329], [9.172, 7.581, 17.652], [3.777, 2.514, 21.419], [4.862, 1.371, 14.419], [4.281, 2.974, 15.856], [0.289, 9.986, 15.826], [5.764, 3.672, 14.682], [3.779, 3.983, 20.028], [7.278, 3.982, 20.037], [9.227, 3.363, 15.227], [2.035, 6.47, 21.801], [5.778, 10.049, 18.068], [0.276, 3.986, 20.04], [7.276, 2.509, 21.424], [0.926, 7.473, 16.489], [3.377, 1.484, 16.83], [9.026, 6.469, 21.808], [3.918, 6.195, 17.724], [0.077, 9.116, 17.631], [7.453, 9.427, 16.056], [5.064, 5.976, 13.456], [0.25, 3.865, 16.636], [2.03, 3.662, 21.849], [7.28, 1.257, 19.837], [7.292, 8.321, 17.669], [3.785, 6.512, 19.843], [0.269, 1.26, 19.842], [7.66, 4.632, 16.082], [5.529, 5.101, 20.325], [0.274, 9.232, 20.043], [7.279, 6.51, 19.846], [6.043, 2.347, 17.084], [3.775, 9.231, 20.036], [9.024, 3.661, 21.857], [6.122, 5.665, 15.187], [6.657, 2.454, 13.366], [3.778, 7.763, 21.43], [3.796, 10.031, 17.455], [0.276, 7.765, 21.437], [9.026, 5.102, 20.333], [1.851, 10.072, 18.173], [5.528, 1.218, 21.789], [7.276, 7.762, 21.433], [3.775, 1.257, 19.837], [8.896, 10.199, 18.135], [7.278, 9.229, 20.039], [5.528, 6.467, 21.803], [0.89, 8.404, 14.687], [0.275, 2.514, 21.427], [7.878, 1.535, 14.949], [5.527, 10.345, 20.32], [0.278, 6.512, 19.851], [9.024, 8.913, 21.861], [2.025, 10.349, 20.326], [5.524, 3.66, 21.85], [7.268, 3.838, 17.842], [3.611, 9.658, 15.457], [2.036, 5.432, 18.144], [9.003, 4.934, 18.315], [2.025, 1.222, 21.794], [9.025, 10.349, 20.327], [7.446, 0.852, 16.811], [2.029, 5.102, 20.327], [4.214, 5.114, 16.06], [9.022, 1.219, 21.8], [2.725, 3.6, 14.609], [5.569, 4.938, 18.286], [8.206, 3.663, 13.512], [10.364, 0.565, 13.774], [2.349, 7.66, 13.408], [3.45, 5.044, 11.832], [10.343, 2.766, 18.274], [5.473, 1.057, 9.709], [3.969, 0.906, 11.564], [3.156, 5.859, 13.8], [1.611, 0.964, 16.241], [6.114, 7.015, 16.762], [7.745, 8.738, 14.231], [7.966, 7.594, 11.638]]}, "structure_after_r2SCAN": {"cell_angstrom": [10.5, 10.5, 27.0], "elements": "O Si O Si O O Si Si O Si O Si O O O O Si O O O O Si Si O O O Si O O O O O Si O O O O Si O O O O Si O O Si Si Si O O O Si O O Si O O O O O O Si Si O O O O O Si Si Si Si O O O O O Hf O Hf O Hf O O O O Hf O O O Hf O O O Hf Hf O O O O O Hf O O O Hf O O O O O Hf Hf Hf Hf Hf Hf O O Hf O O O O Hf Hf O Hf O O Hf O Hf O O O O Hf Hf Hf O O O O O Li O O Li Li Li Li Li O Li Li", "tags": "110001111000001110101000011001101010100010010100000011001001111111111100121211121111221212211211111221221222122112122122212212122222111122121211111111111111", "positions_angstrom": [[2.258, 2.546, 12.149], [8.583, 2.234, 10.381], [5.775, 4.204, 5.4], [0.482, 7.724, 6.043], [7.397, 4.171, 7.41], [2.702, 3.58, 9.775], [7.122, -0.01, 11.475], [2.283, 8.85, 12.368], [7.52, 6.614, 14.113], [7.151, 4.893, 5.963], [1.87, 5.605, 8.278], [2.647, 4.184, 8.289], [4.549, 8.046, 6.301], [10.038, 4.964, 7.275], [7.165, 2.498, 9.515], [5.77, 5.982, 10.831], [5.802, 7.104, 9.718], [0.224, 9.252, 5.499], [7.372, 7.716, 9.692], [6.677, 8.81, 7.414], [5.811, 0.832, 11.87], [1.114, 0.074, 5.951], [10.056, 5.0, 5.644], [2.691, 8.866, 8.204], [0.391, 0.531, 7.32], [0.926, 4.661, 11.568], [2.338, 3.938, 11.306], [0.072, 7.45, 7.619], [1.223, 1.496, 5.17], [10.089, 5.927, 9.746], [0.925, 9.54, 12.908], [8.544, 4.627, 5.139], [3.4, 9.219, 9.65], [0.797, 4.043, 5.163], [0.064, 2.437, 13.872], [3.434, 2.932, 5.454], [6.997, 10.236, 9.799], [5.918, 7.465, 6.932], [4.088, 4.281, 7.553], [10.306, 6.548, 5.161], [8.203, 1.3, 11.656], [8.363, 1.619, 7.505], [0.286, 5.98, 8.299], [9.151, 3.681, 10.728], [2.669, 10.062, 6.005], [9.069, 6.274, 13.87], [9.507, 0.617, 8.127], [7.537, 9.067, 8.76], [5.611, 6.534, 8.224], [2.092, 7.518, 5.991], [8.942, 9.605, 8.232], [4.738, 3.371, 6.357], [9.808, 5.285, 14.911], [9.694, 1.348, 9.573], [7.131, 2.637, 7.894], [1.788, 3.089, 7.417], [9.213, 5.947, 12.22], [5.706, 2.26, 7.127], [6.842, 6.506, 5.995], [9.753, 7.732, 14.006], [3.79, 0.237, 9.821], [1.666, 2.499, 13.717], [5.054, 5.08, 12.001], [4.755, 8.297, 9.887], [5.634, 3.6, 11.908], [2.36, 8.632, 10.776], [7.594, 9.231, 12.284], [3.51, 9.915, 12.77], [3.46, 0.176, 14.23], [9.939, 5.032, 11.102], [1.808, 2.898, 5.779], [3.081, 8.616, 6.639], [2.039, 1.003, 14.234], [1.85, 8.789, 21.706], [8.503, 2.227, 17.198], [5.35, 8.786, 21.702], [3.524, 7.941, 17.3], [-0.026, 5.482, 17.103], [8.991, 7.443, 17.476], [3.601, 2.389, 21.268], [4.645, 1.262, 14.378], [4.124, 2.892, 15.792], [0.164, 9.892, 15.771], [5.584, 3.577, 14.595], [3.603, 3.859, 19.877], [7.102, 3.857, 19.886], [9.063, 3.174, 15.155], [1.859, 6.346, 21.65], [5.603, 9.966, 17.934], [0.1, 3.862, 19.89], [7.099, 2.384, 21.273], [0.824, 7.364, 16.439], [3.211, 1.358, 16.688], [8.849, 6.345, 21.658], [3.737, 6.076, 17.566], [-0.094, 8.957, 17.531], [7.257, 9.315, 15.942], [5.086, 5.926, 13.361], [0.11, 3.598, 16.541], [1.854, 3.537, 21.698], [7.104, 1.132, 19.686], [7.144, 8.2, 17.57], [3.608, 6.387, 19.692], [0.092, 1.136, 19.692], [7.518, 4.467, 15.98], [5.353, 4.976, 20.174], [0.098, 9.107, 19.892], [7.103, 6.385, 19.695], [5.857, 2.223, 16.966], [3.599, 9.107, 19.885], [8.848, 3.536, 21.706], [6.054, 5.577, 15.109], [6.522, 2.389, 13.316], [3.601, 7.638, 21.279], [3.598, 9.918, 17.358], [0.1, 7.64, 21.286], [8.85, 4.977, 20.182], [1.687, 9.95, 18.058], [5.351, 1.093, 21.638], [7.1, 7.637, 21.282], [3.599, 1.132, 19.686], [8.703, 10.036, 18.006], [7.102, 9.104, 19.888], [5.352, 6.343, 21.652], [0.965, 8.358, 14.693], [0.098, 2.389, 21.276], [7.707, 1.443, 14.864], [5.351, 10.221, 20.169], [0.102, 6.388, 19.7], [8.848, 8.788, 21.71], [1.848, 10.224, 20.175], [5.348, 3.535, 21.699], [7.102, 3.688, 17.733], [3.182, 9.541, 15.344], [1.872, 5.279, 17.967], [8.86, 4.786, 18.158], [1.848, 1.097, 21.643], [8.848, 10.224, 20.176], [7.244, 0.706, 16.732], [1.853, 4.978, 20.176], [4.048, 5.105, 15.85], [8.846, 1.094, 21.649], [2.549, 3.522, 14.555], [5.367, 4.767, 18.115], [8.048, 3.612, 13.463], [10.381, 0.448, 13.591], [2.349, 7.541, 13.354], [3.421, 5.013, 11.793], [10.168, 2.608, 18.178], [5.433, 1.05, 9.792], [3.873, 0.876, 11.566], [3.2, 5.757, 13.878], [1.413, 0.904, 16.205], [5.98, 6.888, 16.685], [7.7, 8.677, 14.179], [8.024, 7.557, 11.643]]}, "run_times": ["melt and quench of 2 cells with the learned potential PET-MAD, 64 runs (156 atoms): 1,979 to 5,468 s each on 4 vCPUs (AMD EPYC, Intel Xeon).", "r²SCAN relaxation, 126 runs (156 atoms): 79 to 797 s each on 16 vCPUs (AMD EPYC, Intel Xeon).", "HSE06 single point, 4 runs (156 atoms): 360 to 636 s each on 16 vCPUs (AMD EPYC, Intel Xeon)."]}